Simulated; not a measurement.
{"formula": "Sr2Pt2Zn", "space_group": "C2/c", "property": "relaxed structure and formation energy", "method": {"name": "r²SCAN", "program": "our DFT code", "known_error": "On alloys and other crystals with few anions or none in our tests, it missed measured formation enthalpies by 0.05 eV per atom and volumes by 1.5% on average. Its competing phases and elements may have used any of our builds. Put on one zero, their energies agreed within 0.13 meV per atom in nine of ten, but about one magnetic run in fifty ended in another state."}, "notes": ["A learned potential took the relaxation's first steps, and DFT finished it. No distortion of lower symmetry was looked for, except any that an order of spins or orbitals brings, so the crystal may be unstable against one.", "The values with spin–orbit coupling rest on a further run, with no atom moved. All the others leave it out. In our tests on six compounds, our DFT code and VASP differed by 0.01 eV per atom on average in the coupling's effect on the formation energy.", "The hull is built from a list of measured and predicted phases of these elements, in the same method. Most of those were relaxed by a learned potential and then loosely by DFT, which in a few left the potential's cell as it was.", "In our tests the cohesive energies of 22 transition metals missed by 0.4 eV per atom on average, and a compound carries its elements' errors in proportion.", "The states at the Fermi level are averaged over about 0.1 eV.", "The formation energy is relative to fcc Sr (ferromagnetic in r²SCAN, unlike the real metal; the moments lower that metal by about 8 meV per Sr atom), fcc Pt and hcp Zn."], "caution": "Some of these results are doubtful; see the notes after them.", "values": {"formation_energy_eV_per_atom": -0.843, "energy_above_hull_meV_per_atom": 0, "cohesive_energy_eV_per_atom": 4.13, "band_gap_eV": 0.0, "states_at_fermi_level_per_eV_per_atom": 0.34, "unenhanced_sommerfeld_coefficient_mJ_per_K2_per_mol_of_atoms": 0.8, "density_g_per_cm3": 8.9, "volume_Å3_per_atom": 23.54, "magnetic_order": "none", "formation_energy_with_spin_orbit_eV_per_atom": -0.809, "band_gap_with_spin_orbit_eV": 0.0, "states_at_fermi_level_with_spin_orbit_per_eV_per_atom": 0.33, "dimensions_of_bonding": 3, "is_polar": false, "nearest_neighbours_Å": {"Pt–Zn": 2.61, "Sr–Pt": 3.14}, "neighbours": {"Sr": "6 Pt at 3.14 to 3.26 Å, 4 Zn at 3.33 to 3.66 Å and 5 Sr at 3.71 to 3.78 Å", "Pt": "2 Zn at 2.61 and 2.63 Å, 2 Pt at 2.77 and 3.06 Å and 6 Sr at 3.14 to 3.26 Å", "Zn": "4 Pt (2 at 2.61 and 2 at 2.63 Å) and 8 Sr at 3.33 to 3.66 Å [icosahedron]"}, "lowest_mixture_of_other_formulas": [{"formula": "Sr3Pt3Zn", "space_group": "Cmcm", "share_of_atoms": 0.7, "formation_energy_eV_per_atom": -0.853, "structure_is_from": "Alexandria"}, {"formula": "SrPtZn", "space_group": "P6_3/mmc", "share_of_atoms": 0.3, "formation_energy_eV_per_atom": -0.778, "structure_is_from": "Alexandria"}], "energy_above_that_mixture_meV_per_atom": -13}, "structure": {"cell": {"a": 10.03, "b": 5.901, "c": 8.15, "beta": 102.57}, "sites": [["Sr", "8f", 0.1501, 0.1358, 0.1483], ["Pt", "8f", 0.1312, 0.3647, 0.5073], ["Zn", "4e", 0, 0.6025, 0.25]], "relaxed_in": "r²SCAN", "before_relaxation": {"source": "a calculated one, made by putting other elements into a structure from the Materials Project or the Crystallography Open Database and relaxing it with the learned potential PET-OMat", "space_group": "C2/c", "cell": {"a": 10.081, "b": 5.961, "c": 8.234, "beta": 102.47}, "sites": [["Sr", "8f", 0.1501, 0.1368, 0.149], ["Pt", "8f", 0.132, 0.3642, 0.5058], ["Zn", "4e", 0, 0.61, 0.25]]}}, "notes_on_the_results": {"notes": ["Another structure of this formula, one built by analogy with a form of Sr₂Pt₂Cd, in space group Immm, lies 4 meV per atom above the crystal, which counts as a tie, and has nearly the same volume.", "No lower state came from starting with parallel spins."]}, "run_times": {"relaxation_and_ground_state": ["The learned potential PET-MAD, first guess at the structure, which DFT may not use (10 atoms): 12 s on 4 vCPUs (Intel Xeon).", "Our DFT code, r²SCAN single point, 2 runs (10 atoms): 13 s (144 k-points, light settings) and 19 s (48 k-points, spin-polarised) on 4 vCPUs (AMD EPYC).", "Our DFT code, r²SCAN single point, 3 runs (10 atoms): from 8 s (144 k-points, spin-polarised, light settings) to 13 s (405 k-points) on 16 vCPUs (AMD EPYC), summing to 30 s.", "Our DFT code, r²SCAN relaxation (10 atoms, 192 k-points, 5 steps): 15 s on 16 vCPUs (AMD EPYC).", "Our DFT code, r²SCAN single point with band energies (10 atoms, 196 k-points, bands at 268 k-points): 15 s on 16 vCPUs (AMD EPYC).", "Our DFT code, r²SCAN single point with density of states (10 atoms, 75 k-points, 600-point k-mesh for the density of states): 11 s on 16 vCPUs (AMD EPYC).", "Our DFT code, r²SCAN+SOC single point with density of states (10 atoms, 75 k-points, 600-point k-mesh for the density of states): 43 s on 16 vCPUs (AMD EPYC).", "Together these used 33 vCPU-minutes."]}}